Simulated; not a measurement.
{"formula": "LiCrS2", "space_group": "P-3m1", "property": "band gap and magnetic moments under pressure", "method": {"name": "r²SCAN, from cells of slightly less and more volume with the shape and atoms relaxed, at 0 K", "program": "dft", "known_error": "In our tests of r²SCAN on nine mostly stiff crystals without moments, the gap's dE/d ln V was on average 1.0 eV from the measured one and its dE/dP 7 meV per GPa, though a soft crystal's error per GPa can be many times that, and those tests say nothing of a magnet's slopes."}, "notes": ["The remaining notes are on the crystal's structure and ground state.", "r²SCAN can choose the wrong magnetic order, or give one to a crystal that really has none."], "caution": "Some of these results are doubtful; see the notes after them.", "structure": {"cell": {"a": 3.479, "c": 6.01}, "sites": [["Li", "1a", 0, 0, 0], ["Cr", "1b", 0, 0, 0.5], ["S", "2d", "1/3", "2/3", 0.2762]], "relaxed_in": "r²SCAN", "starting_structure": "a measured one from the Crystallography Open Database"}, "values": {"gap_slope_with_pressure_meV_per_GPa": -0.9, "gap_slope_with_log_volume_eV": 0.06, "least_direct_gap_slope_with_log_volume_eV": 3.43, "log_moment_slope_with_log_volume": 0.28, "hydrostatic_bulk_modulus_GPa": 64.7}, "ground_state": {"method": "r²SCAN", "program": "dft", "energy_above_hull_meV_per_atom": 0, "band_gap_eV": 1.84, "magnetic_order": "antiferromagnetic"}, "notes_on_the_results": {"notes": ["With 2% less and more volume (steps of 0.02 in ln V), and the shape and atoms relaxed, in the same magnetic order, the pressure changes by +1.35 and −1.24 GPa, which is a bulk modulus of 64.7 GPa. Each 1% of volume changes a by 0.27% and c by 0.46%.", "The r²SCAN gap changes by −2 meV when squeezed and by +1 meV when stretched, so dE/d ln V is 0.06 eV and dE/dP is −0.9 meV per GPa.", "The least direct gap changes by −70 meV when squeezed and by +67 meV when stretched, so its dE/d ln V is 3.43 eV and its dE/dP is −53.0 meV per GPa.", "The integral of the spin density's size, which is 0.82 μB per atom, changes by −0.56% when squeezed and by +0.56% when stretched, so d ln m/d ln V is 0.28.", "A slope of under 1 eV in the volume is within the method's error, so even its sign is unsure.", "The remaining notes are on the crystal's structure and ground state.", "In its magnetic order, a distortion strains the crystal by up to 0.5% and shifts atoms by up to 0.03 Å, which is averaged out in the structure that is given.", "Without a U, the gap in r²SCAN of a compound with moments on an open d shell can be several times too narrow."]}, "run_times": {"this_property": ["r²SCAN relaxation in a fixed cell, 7 runs (16 atoms, 144 k-points, spin-polarised): from 12 s (4 steps) to 38 s (1 step) on 16 vCPUs, summing to 2.4 min.", "r²SCAN single point with band energies, 3 runs (16 atoms, 144 k-points, spin-polarised): from 11 s (bands at 60 k-points) to 19 s (bands at 63 k-points) on 16 vCPUs (AMD EPYC), summing to 48 s.", "Together these used 50 vCPU-minutes."]}}